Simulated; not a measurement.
{"formula": "Sc8Zn", "space_group": "I4/mmm", "property": "Bader charges", "method": {"name": "r²SCAN, with Bader's analysis of the density", "program": "our DFT code", "known_error": "In our tests on over 100 crystals, our DFT code's and VASP's mean charges of an element differed by 0.01 e in the median, and by about 0.3 e at most, in perchlorates, where our DFT code's match a calculation with all the electrons."}, "notes": ["A Bader charge is not an oxidation state: in a salt it's usually smaller, and in an alloy it also counts how the atoms share the space.", "Our own script averages the atoms' charges, and gives any maximum of the density on a bond between two like atoms of a non-metal or metalloid to those atoms.", "Electrons between the atoms, as in an electride, count as an atom's unless the density has a maximum there.", "The remaining notes are on the crystal's structure and ground state.", "r²SCAN can give a metal moments that are too large, or that the real one lacks, and can choose the wrong order."], "caution": "Some of these results are doubtful; see the notes after them.", "structure": {"cell": {"a": 9.68, "c": 4.543}, "sites": [["Sc", "8h", 0.3394, 0.3394, 0], ["Sc", "8i", 0.3296, 0, 0], ["Zn", "2a", 0, 0, 0]], "relaxed_in": "r²SCAN", "starting_structure": "a calculated one from the Alexandria database"}, "values": {"mean_charges_e": {"Sc": null, "Zn": -2.08}, "mean_basin_volumes_Å3": {"Sc": 21.2, "Zn": 33.9}, "electrons_outside_the_atoms_per_formula_unit": null}, "ground_state": {"method": "r²SCAN", "program": "our DFT code", "energy_above_hull_meV_per_atom": 124, "magnetic_order": "ferrimagnetic", "kind_of_order_is_decided_in_this_method": false}, "notes_on_the_results": {"notes": ["The density has maxima away from the nuclei, whose 1.08 electrons per formula unit belong to no atom.", "Some are so faint that a small change of the density could remove them. Sc has +0.39 e with them and about +0.26 without, so its charge is not settled.", "The basins leave out 4% of the cell, where the density is under 0.001 electrons per bohr³ or belongs to no atom.", "The remaining notes are on the crystal's structure and ground state.", "The magnetic order is undecided, since the lowest states are too close to rank with confidence.", "In its magnetic order, a distortion shifts atoms by up to 0.01 Å, which is averaged out in the structure that is given."]}, "run_times": {"this_property": ["Our DFT code, r²SCAN single point with Bader charges, 2 runs (18 atoms, 384 k-points, spin-polarised): 91 s to 6.2 min each on 16 vCPUs (Intel Xeon)."]}}